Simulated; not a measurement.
{"formula": "Eu3BeO5", "space_group": "Pnma", "property": "electric field gradients and quadrupole couplings", "method": {"name": "r²SCAN", "program": "dft", "known_error": "In our tests on 74 crystals, none a known magnet or with a U, 83 quadrupole couplings lay typically 10% from the measured ones, but small ones can be far off, and in four salts with nearly degenerate d orbitals Fe's Mössbauer splittings were mostly 1.6 to 3 times too large."}, "notes": ["The gradients are for atoms at rest. Vzz is the tensor's principal value of largest size. A coupling is the size of eQVzz/h, for the isotope's tabulated quadrupole moment Q (Stone, IAEA, INDC(NDS)-0833, 2021). A site's number counts its element's sites in the structure's order.", "Spin–orbit coupling is left out, which can move the gradients at and beside Eu. In our tests it moved some heavy elements' by next to nothing, and Bi's in Bi₂Se₃ by over half.", "The gradients are those of the magnetic state, whose order, uneven filling of the orbitals or slight distortion can give a site a gradient or an asymmetry that the structure's symmetry forbids. Where it makes a site's atoms differ, the largest is given. An NQR line leaves out the hyperfine field of that order, which would split it.", "The remaining notes are on the crystal's structure and ground state.", "A measured crystal that otherwise matches it is reported with a distortion to a lower symmetry, which the calculated one lacks.", "r²SCAN can make the volume of a compound of divalent Eu 5% too small. It also binds trivalent Eu too weakly, by about 0.6 eV for each Eu atom beyond its usual error, in our test against measurement.", "r²SCAN can choose the wrong magnetic order in a metal."], "caution": "Some of these results are doubtful; see the notes after them.", "structure": {"cell": {"a": 9.437, "b": 7.171, "c": 6.49}, "sites": [["Eu", "4c", 0.0221, 0.25, 0.0921], ["Eu", "8d", 0.1718, 0.0212, 0.5813], ["Be", "4c", 0.3981, 0.25, 0.8072], ["O", "4c", 0.2248, 0.25, 0.8636], ["O", "4c", 0.2778, 0.25, 0.3379], ["O", "4c", 0.4892, 0.25, 0.0216], ["O", "8d", 0.0689, 0.5564, 0.1948]], "relaxed_in": "r²SCAN", "starting_structure": "a measured one from the Crystallography Open Database"}, "values": {"sites": {"Eu1": {"Vzz_1e21_V_per_m2": null}, "Eu2": {"Vzz_1e21_V_per_m2": null}, "Be": {"Vzz_1e21_V_per_m2": -0.23, "asymmetry": 0.48, "isotope": "9Be", "quadrupole_coupling_size_MHz": 0.291, "highest_NQR_line_MHz": 0.151}, "O1": {"Vzz_1e21_V_per_m2": -0.63, "asymmetry": 0.8, "Vzz_axis": "towards a neighbouring Be", "isotope": "17O", "quadrupole_coupling_size_MHz": 0.39, "highest_NQR_line_MHz": 0.107}, "O2": {"Vzz_1e21_V_per_m2": 1.72, "asymmetry": 0.81, "Vzz_axis": "along b", "isotope": "17O", "quadrupole_coupling_size_MHz": 1.06, "highest_NQR_line_MHz": 0.29}, "O3": {"Vzz_1e21_V_per_m2": 0.44, "asymmetry": 0.85, "Vzz_axis": "at 88° to its shortest bond (to Be)", "isotope": "17O", "quadrupole_coupling_size_MHz": 0.269, "highest_NQR_line_MHz": 0.073}, "O4": {"Vzz_1e21_V_per_m2": 0.84, "asymmetry": 0.92, "Vzz_axis": "at 79° to its shortest bond (to Be)", "isotope": "17O", "quadrupole_coupling_size_MHz": 0.517, "highest_NQR_line_MHz": 0.139}}}, "ground_state": {"method": "r²SCAN", "program": "dft", "energy_above_hull_meV_per_atom": 0, "magnetic_order": "ferromagnetic"}, "notes_on_the_results": {"notes": ["In 10²¹ V/m², Vzz comes out as −9.92 (asymmetry 0.93) at Eu1 and +7.78 (asymmetry 0.64) at Eu2. That isn't given as a value, since the f shell isn't half full, and this calculation can't be relied on for which of its orbitals are filled.", "By Löwdin's projections, O1's p orbital along the axis of Vzz holds 1.66 electrons, and the two across it 1.65 each on average; O2's p orbital along the axis of Vzz holds 1.63 electrons, and the two across it 1.65 each on average; O4's p orbital along the axis of Vzz holds 1.65 electrons, and the two across it 1.66 each on average. These counts move charge from anions to cations, so they compare only between sites with like neighbours, and to about 0.03 electron. In our tests an imbalance of under 0.2 electron followed the gradient poorly.", "At Be, a coarser mesh of k-points may change the gradient by up to a quarter, or by 0.04 × 10²¹ V/m² where it is small.", "Where the asymmetry is near 1, Vzz's sign and axis say little.", "The remaining notes are on the crystal's structure and ground state.", "The crystal's relaxation began in space group P2_1/c with 36 atoms in the primitive cell, and ended within 0.03 Å of the higher symmetry of space group Pnma.", "Its Eu has a moment of about 6 μB, which marks it as trivalent, or nearly so. The real trivalent ion has no moment in its ground state, since its orbital moment, which is left out here, cancels its spin. r²SCAN also puts its one empty majority-spin 4f level at or just above the Fermi level, which closes any real gap or makes it far too narrow.", "r²SCAN puts europium's filled 4f states too high, which often closes a gap, and then makes its magnetic order unreliable. In that functional the crystal's electrons nearly fill whole bands, so the real one may well be a semiconductor."]}, "run_times": {"this_property": ["r²SCAN single point with electric field gradients, 2 runs (36 atoms, spin-polarised): 2.3 min (120 k-points) and 4.1 min (240 k-points) on 16 vCPUs (AMD EPYC).", "r²SCAN single point (36 atoms, 200 k-points, spin-polarised): 4.4 min on 16 vCPUs (AMD EPYC).", "Together these used 2.9 vCPU-hours."]}}